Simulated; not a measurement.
{"formula": "Sr3LaBi4Cu2O12", "space_group": "P1", "property": "magnetic moments under pressure", "method": {"name": "r²SCAN+rVV10, from cells of slightly less and more volume with the shape and atoms relaxed, at 0 K", "program": "dft", "known_error": "In our tests of r²SCAN on three strongly magnetic metals, the net moment's fall with pressure was within 12% of the measured one in two of them, but three times too small in YFe₂, and in 29 crystals whose d ln m/d ln V was 1 or more, another meta-GGA found no magnetic order in half, and typically differed by a factor of two in the rest."}, "notes": ["Its molecules, chains or layers are only weakly bound to one another, so the modulus, and any slope per GPa, is rough.", "The values leave out spin–orbit coupling.", "The remaining notes are on the crystal's structure and ground state.", "r²SCAN binds monovalent Cu in oxides too weakly against divalent Cu and the metal, by about 0.1 eV for each Cu atom in our test against measurement. So it makes Cu₂O unstable against CuO and Cu, though the real one is stable.", "Without a U, r²SCAN+rVV10 can turn an insulating oxide or halide with moments into a metal.", "r²SCAN+rVV10 can give a metal moments that are too large, or that the real one lacks, and can choose the wrong order."], "structure": {"cell": {"a": 5.297, "b": 5.348, "c": 12.328, "alpha": 91.56, "beta": 99.85, "gamma": 89.87}, "sites": [["Sr", "1a", 0, 0, 0], ["Sr", "1a", 0.1143, 0.0216, 0.2916], ["Sr", "1a", 0.4977, 0.4998, 0.9945], ["La", "1a", 0.6107, 0.5144, 0.2822], ["Bi", "1a", 0.2393, 0.5515, 0.523], ["Bi", "1a", 0.3751, 0.0185, 0.7705], ["Bi", "1a", 0.7379, 0.0191, 0.5254], ["Bi", "1a", 0.8766, 0.5184, 0.7702], ["Cu", "1a", 0.0559, 0.5096, 0.1425], ["Cu", "1a", 0.5559, 0.0089, 0.1425], ["O", "1a", 0.1365, 0.5013, 0.355], ["O", "1a", 0.1319, 0.9401, 0.5093], ["O", "1a", 0.3132, 0.2645, 0.1486], ["O", "1a", 0.3127, 0.7572, 0.1525], ["O", "1a", 0.4724, 0.4276, 0.7815], ["O", "1a", 0.4781, 0.9913, 0.9391], ["O", "1a", 0.6359, 0.0615, 0.3576], ["O", "1a", 0.638, 0.6263, 0.5026], ["O", "1a", 0.8053, 0.2626, 0.1481], ["O", "1a", 0.8055, 0.7557, 0.1521], ["O", "1a", 0.9674, 0.9274, 0.7808], ["O", "1a", 0.9811, 0.4927, 0.9385]], "relaxed_in": "r²SCAN+rVV10", "starting_structure": "a calculated one from the Alexandria database"}, "values": {"log_moment_slope_with_log_volume": -0.12, "hydrostatic_bulk_modulus_GPa": 58.5}, "ground_state": {"method": "r²SCAN+rVV10", "program": "dft", "energy_above_hull_meV_per_atom": 61, "magnetic_order": "ferrimagnetic", "kind_of_order_is_decided_in_this_method": false}, "notes_on_the_results": {"notes": ["With 2% less and more volume (steps of 0.02 in ln V), and the shape and atoms relaxed, in the same magnetic order, the pressure changes by +1.31 and −1.03 GPa, which is a bulk modulus of 58.5 GPa. Each 1% of volume changes a by 0.19%, b by 0.24% and c by 0.56%, and the angles too.", "The integral of the spin density's size, which is 0.06 μB per atom, changes by −0.05% when squeezed and by −0.52% when stretched, so d ln m/d ln V is −0.12.", "The remaining notes are on the crystal's structure and ground state.", "Its opposed Cu moments are equal, as in an antiferromagnet, and it counts as ferrimagnetic only because no symmetry relates their sites."]}, "run_times": {"this_property": ["r²SCAN+rVV10 relaxation in a fixed cell, 11 runs (22 atoms, 280 k-points, spin-polarised): from 2.5 min (4 steps) to 13 min (6 steps) on 16 vCPUs, summing to 95 min."]}}